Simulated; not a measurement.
{"formula": "SmBiW2O9", "space_group": "Pnma", "property": "relaxed structure and ground state", "method": {"name": "RPBE", "program": "our DFT code", "in_general": "The crystal is relaxed with density functional theory in our DFT code, a plane-wave PAW code, using RPBE, a GGA functional, with spin. DFT starts from a learned potential's guess (PET-MAD or PET-OMat) where that lies near the starting structure, and from the starting structure too where the guess goes far. A few collinear magnetic orders are tried wherever a moment survives, and the relaxation keeps the starting symmetry unless such an order lowers it. All this is at 0 K, for perfectly ordered crystals, without zero-point energy, spin–orbit coupling, a Hubbard U or long-range dispersion forces.", "caveats": ["Sm's empty 4f level may really lie below the conduction band, and narrow the gap.", "Holding 4f in the core can leave false steps in formation energy against La and Lu, which keep it in the valence. We haven't measured them in RPBE. A frozen 4f shell overstates the lanthanides' contraction. In our r²SCAN tests against measured cells, insulators' volumes were typically 2% too large with Pr or Nd and 1 to 2% too small with Dy to Tm, against 0.5% too large with Y, La or Lu.", "Spin–orbit coupling, which is left out, may narrow this gap. In our tests on 266 insulators with bismuth, pooled over methods from PBE and r²SCAN to hybrids and G₀W₀, it took 0.45 eV off the gap in the median, and up to 1.7.", "Our PAW files hold the 4f electrons of Sm in the core, as those of a trivalent ion, so its 4f moments and levels are left out unless a method treats that shell by name."]}, "notes": ["Sm is calculated as trivalent, with its 4f electrons held in the core, so their moment and levels are left out. Its PAW file is pslibrary's, regenerated by Quantum ESPRESSO 7.5's atomic code with an added f projector that was set by agreement with VASP.", "Holding 4f in the core can leave false steps in formation energy against La and Lu, which keep it in the valence. We haven't measured them in RPBE. A frozen 4f shell overstates the lanthanides' contraction. In our r²SCAN tests against measured cells, insulators' volumes were typically 2% too large with Pr or Nd and 1 to 2% too small with Dy to Tm, against 0.5% too large with Y, La or Lu. Sm's empty 4f level may really lie below the conduction band, and narrow the gap."], "structure": {"cell": {"a": 33.137, "b": 5.779, "c": 4.131}, "sites": [["Sm", "4c", 0.1678, 0.25, 0.226], ["Bi", "4c", 0.0256, 0.25, 0.8104], ["W", "4c", 0.2936, 0.25, 0.2963], ["W", "4c", 0.4204, 0.25, 0.7905], ["O", "4c", 0.2406, 0.25, 0.2182], ["O", "4c", 0.2973, 0.25, 0.7273], ["O", "4c", 0.4257, 0.25, 0.2211], ["O", "8d", 0.0297, 0.5246, 0.2225], ["O", "8d", 0.1126, 0.5068, 0.2256], ["O", "8d", 0.1799, 0.0223, 0.7197]], "relaxed_in": "RPBE", "starting_structure": "a measured one from the Crystallography Open Database", "before_relaxation": {"space_group": "Pnma", "cell": {"a": 32.38, "b": 5.664, "c": 3.996}, "sites": [["Sm", "4c", 0.1665, 0.25, 0.236], ["Bi", "4c", 0.0275, 0.25, 0.7956], ["W", "4c", 0.294, 0.25, 0.3001], ["W", "4c", 0.4223, 0.25, 0.7982], ["O", "4c", 0.241, 0.25, 0.225], ["O", "4c", 0.2981, 0.25, 0.74], ["O", "4c", 0.4281, 0.25, 0.238], ["O", "8d", 0.028, 0.5203, 0.2371], ["O", "8d", 0.111, 0.5039, 0.24], ["O", "8d", 0.1787, 0.024, 0.733]]}}, "values": {"volume_Å3_per_atom": 15.21, "density_g_per_cm3": 7.31, "formation_energy_eV_per_atom": -2.18, "band_gap_eV": 3.06, "least_direct_gap_eV": 3.15, "magnetic_order_without_4f_moments": "none"}, "measured": ["Measured at an unlisted temperature: a = 32.380 Å, b = 5.664 Å and c = 3.996 Å (Li et al., Dalton Transactions, 2011; COD 7016237). The relaxed volume is 7.9% larger. In the measured cell, the relaxed fractional coordinates put every atom within 0.11 Å of its measured place."], "notes_on_the_results": {"notes": ["Relaxed SmBiW₂O₉: space group Pnma, 52 atoms in the primitive cell, 15.21 Å³ per atom, 7.31 g/cm³", "Neighbours: Sm has 7 O at 2.35 to 2.50 Å [2 more O at 3.11 Å]. Bi has 6 O (2 at 2.25, 2 at 2.33 and 2 at 2.90 Å) [2 more O at 3.33 Å]. W1 has 5 O (4 at 1.78 to 1.83 and 1 at 2.35 Å). W2 has 6 O (3 at 1.79 to 1.80 and 3 at 2.12 to 2.36 Å) [WO₆ octahedron, uneven bonds, angles 76 to 103°]. O1 and O5 have 1 W at 1.79 to 1.80 Å and 1 Sm at 2.35 to 2.41 Å. O2 and O3 have 2 W (1 at 1.78 to 1.79 and 1 at 2.35 to 2.36 Å) (170 to 173° apart). O4 has 1 W at 2.12 Å and 3 Bi (1 at 2.25, 1 at 2.33 and 1 at 2.90 Å). O6 has 1 W at 1.83 Å and 2 Sm at 2.46 and 2.50 Å. The shortest Bi–W distance is 3.51 Å, Sm–W 3.62 Å and Bi–Bi 3.70 Å.", "DFT ends in this structure both from the starting structure and from a learned potential's guess.", "Formation energy: −2.180 eV per atom, from rhombohedral Sm (space group R-3m), rhombohedral Bi (space group R-3m), bcc W (space group Im-3m) and O₂ molecules.", "Magnetism: no moments survive from a start with parallel spins. Sm's 4f moment is left out, since its 4f electrons are held in the core.", "Band gap (RPBE): 3.06 eV, indirect, from a point near k = (0, 0.31, 0.5) to a point near k = (0, 0, 0.4). The least direct gap is 3.15 eV, at a point near k = (0, 0, 0.44). Spin–orbit coupling, which is left out, may narrow this gap. In our tests on 266 insulators with bismuth, pooled over methods from PBE and r²SCAN to hybrids and G₀W₀, it took 0.45 eV off the gap in the median, and up to 1.7. Here k is in the reciprocal axes of the conventional cell."]}, "run_times": {"this_calculation": ["The learned potential PET-OMat, first guess at the structure, which DFT may not use (52 atoms): 18 s on 4 vCPUs (AMD EPYC).", "Our DFT code, RPBE single point, 3 runs (52 atoms): from 23 s to 54 s (both of those: 20 k-points, spin-polarised) on 16 vCPUs, summing to 1.8 min.", "Our DFT code, RPBE relaxation, 3 runs (52 atoms): from 23 s (20 k-points, 2 steps) to 2.3 min (20 k-points, 17 steps) on 16 vCPUs (AMD EPYC), summing to 3.9 min.", "Our DFT code, RPBE single point with band energies, 3 runs (52 atoms, 20 k-points): from 30 s (bands at 22 k-points) to 58 s (bands at 37 k-points) on 16 vCPUs, summing to 2.3 min.", "Together these used 2.1 vCPU-hours."]}}